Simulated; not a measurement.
{"formula": "Hf4Ti2Al3N3", "space_group": "C2/c", "property": "plasma frequency and Fermi velocity", "method": {"name": "r²SCAN", "program": "The DFT code and BoltzTraP2 26.3.1", "known_error": "In our tests on 28 metals, its plasma frequencies missed the measured ones by 13% in the median and were mostly too high, most of all in the magnets Fe and FeSn, at 1.7 and 2.6 times the measured."}, "notes": ["BoltzTraP2 interpolated the bands from 9434 irreducible k-points. The sums over the Fermi surface are at 300 K, without spin–orbit coupling. The plasma frequency is Drude's, unscreened. All electrons are taken to have one mean free path λ, which isn't calculated. Correlations that make electrons heavier are left out."], "values": {"plasma_frequency_eV": 3.19, "rms_fermi_velocity_1e5_m_per_s": 3.97, "resistivity_times_mean_free_path_1e-16_ohm_m2": 20.6, "lowest_plasma_frequency_eV": 2.58, "highest_plasma_frequency_eV": 3.48, "resistivity_times_mean_free_path_along_best_axis_1e-16_ohm_m2": 18.4, "resistivity_times_mean_free_path_along_worst_axis_1e-16_ohm_m2": 25.7}, "structure": {"cell": {"a": 9.362, "b": 5.406, "c": 14.34, "beta": 102.56}, "sites": [["Hf", "8f", 0.114, 0.0832, 0.0918], ["Hf", "8f", 0.2193, 0.0833, 0.4081], ["Ti", "8f", 0.0559, 0.4168, 0.9177], ["Al", "4e", 0, 0.8884, 0.25], ["Al", "8f", 0.1526, 0.4306, 0.2498], ["N", "4c", 0.25, 0.25, 0], ["N", "8f", 0.0825, 0.2524, 0.5]], "relaxed_in": "r²SCAN", "starting_structure": "a calculated one from the Open Quantum Materials Database"}, "ground_state": {"method": "r²SCAN", "program": "dft", "energy_above_hull_meV_per_atom": 34, "magnetic_order": "none"}, "notes_on_the_results": {"notes": ["The plasma frequency is 3.48 eV at 2° from a, 3.43 along b and 2.58 at 2° from the normal to the ab plane, with a root mean square of 3.19. On their own k-mesh, these sums have 0.37 states per eV and atom at the Fermi level.", "The resistivity times λ is 18.4 × 10⁻¹⁶ Ω m² at 3° from a, 19.1 along b and 25.7 at 3° from the normal to the ab plane, with a harmonic mean of 20.6."]}, "run_times": {"this_property": ["r²SCAN single point with band energies, 19 runs (24 atoms, 144 k-points): from 28 s (bands at 164 k-points) to 4.1 min (bands at 1,348 k-points) on 16 vCPUs, summing to 33 min.", "BoltzTraP2, band interpolation and Boltzmann transport, 4 runs (24 atoms, 8 bands): from 3 s (64 irreducible k-points) to 9 s (1,214 irreducible k-points) on 4 vCPUs (AMD EPYC), summing to 19 s.", "BoltzTraP2, band interpolation and Boltzmann transport, 2 runs (24 atoms, 8 bands): 32 s (3,472 irreducible k-points) and 3.7 min (9,434 irreducible k-points) on 32 vCPUs (AMD EPYC).", "Together these used 11 vCPU-hours."]}}